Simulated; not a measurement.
{"formula": "La5CoZn2", "space_group": "Pbam", "property": "optical response and colour of a metal", "method": {"name": "r²SCAN", "program": "dft", "known_error": "In our tests on 21 metals, its reflectance near 633 nm missed the measured one by 4 percentage points in the median, but by 19 to 28 in copper, TiN and AuAl₂, and in an earlier test by 38 in VN."}, "notes": ["The spectrum is that of independent particles, without local fields or spin–orbit coupling. The free electrons' damping isn't calculated, but taken as 0.1 eV. The transitions between bands are smeared by 0.1 eV, and their lifetimes, which would smooth peaks and dips, are left out.", "A reflectance is a flat surface's at normal incidence, and the colour is that of its mirror reflection in daylight. They and ε are means over polarisations. The film is free-standing and has that mean ε, and the sunlight is AM1.5G. The sphere is far smaller than the wavelength, and a value for a range is a mean over photon energy.", "r²SCAN misplaces the f levels of La, so the transitions from or to them are unreliable.", "The lowest plasmon is taken as the first energy at which ε₁ rises through zero with an ε₂ under 2, or under 5 if that zero is sharp. The strongest peak of energy loss can lie far higher. Over 8 eV ε₁ often grazes zero, so the plasmon can be many eV wide, and another zero could have counted. Its energy hasn't been tested against measurement.", "The remaining notes are on the crystal's structure and ground state.", "r²SCAN puts the magnetic metals Cr, Fe and Co too low in energy beside many of their compounds, so one that has been made can seem unstable, most of all where that element is among its competing phases."], "values": {"unscreened_plasma_energy_of_free_electrons_eV": 2.3, "least_unscreened_plasma_energy_over_polarisations_eV": 1.76, "polarisation_of_plasmon_and_onset": "along c", "lowest_plasmon_eV": 11.22, "interband_onset_eV": null, "reflectance_percent": {"450 nm": 58, "550 nm": 60, "633 nm": 59, "650 nm": 60}, "permittivity_at_633_nm": {"ε1": -4.6, "ε2": 22}, "interband_ε2": {"0.5 eV": 71, "0.75 eV": 45, "1 eV": 40, "1.25 eV": 37, "1.5 eV": 30, "2 eV": 21, "3 eV": 10, "5 eV": 5.0}, "plasmonic_quality_−ε1/ε2_at_633_nm": 0.21, "colour_CIELAB": {"L*": 82, "a*": -2, "b*": 1, "C*": 2}, "sunlight_absorbed_by_an_opaque_piece_percent": 39, "daylight_through_a_10_nm_film_percent": 21, "width_of_hyperbolic_range_eV": 0.0, "absorption_of_a_small_sphere_in_water_um2_per_um3": {"400 to 700 nm": 18, "700 to 1350 nm": 4.6}, "mean_interband_ε2_from_800_to_2500_nm": 42}, "structure": {"cell": {"a": 8.184, "b": 11.37, "c": 4.949}, "sites": [["La", "2a", 0, 0, 0], ["La", "4g", 0.1387, 0.3098, 0], ["La", "4h", 0.1761, 0.5896, 0.5], ["Co", "2c", 0, 0.5, 0], ["Zn", "4h", 0.0677, 0.8501, 0.5]], "relaxed_in": "r²SCAN", "starting_structure": "a calculated one from the Alexandria database"}, "ground_state": {"method": "r²SCAN", "program": "dft", "energy_above_hull_meV_per_atom": 27, "magnetic_order": "none"}, "notes_on_the_results": {"notes": ["The free electrons' plasma energy is 2.30 eV (2.0 along a, 1.8 along b and 2.9 along c). The plasmon is given for light polarised along c, where the crystal conducts best. That polarisation's ε₁ first rises through zero at 0.98 eV, but with an ε₂ of 32 that is too damped to count as a plasmon. The lowest zero that is sharp, or has little loss, is the plasmon at 11.22 eV.", "For light polarised along c, the ε₂ of the transitions between bands is already over 1 at 0.3 eV, the lowest energy that is looked at, so no onset is given. A clear window, in which it stays under 1 just above the plasmon, is looked for only where the plasmon lies under 5 eV.", "At 633 nm, depending on the polarisation, it reflects 59% along a, 61% along b and 57% along c, a contrast of 5 points by the unrounded values.", "The absorption of a small sphere of it in water has no strong, clear peak between 0.5 and 5 eV, but rises to 107 μm² per μm³ by 5 eV. The sphere's plasmon needs ε₁ near −3.5 and a small ε₂.", "From 0.3 eV, the lowest energy that is looked at, to 0.98 eV, ε₁ is negative for one polarisation and positive for another, and that is the widest of several such stretches. But to count as hyperbolic it has to be larger in size than ε₂ in both, and no such range is 0.05 eV wide. Within that stretch it comes nearest at 0.76 eV, where ε is 11 + 44i along a, 2.9 + 53i along b and −11 + 40i along c."]}, "run_times": {"this_property": ["r²SCAN single point with independent-particle optics (16 atoms, 126 k-points, 63-point k-mesh for the optics, 353 bands, k·p interpolation between the k-points): 5.0 min on 4 vCPUs (AMD EPYC)."]}}